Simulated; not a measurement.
{"formula": "Rb2Cr2UTe6", "space_group": "C2/m", "property": "magnetic ground state among collinear orders", "method": {"name": "r²SCAN+rVV10", "program": "dft", "known_error": "On compounds of Ce, Yb and the actinides in our tests, it told rightly whether a magnet has a net moment or is an antiferromagnet in 29 of 41, and gave moments to 30 of 43 that have no magnetic order. Its competing phases and elements may have used any of our builds. Put on one zero, their energies agreed within 0.13 meV per atom in nine of ten, but about one magnetic run in fifty ended in another state."}, "notes": ["The moments are spins alone, and a site's is that within a sphere whose radius is about 0.4 of its atom's shortest bond.", "A label such as Te1 counts that element's sites, in the structure's order.", "The values with spin–orbit coupling rest on a further run, with no atom moved and the spins started along c. All the others leave it out. A small change in an actinide's spin doesn't show that the coupling matters little.", "A partly filled 5f shell has several states in r²SCAN, and a calculation can end in one that is up to 0.1 eV per atom above the lowest, with another gap and another ranking of the magnetic orders.", "The moments on uranium are the spins alone, without the orbital moment, which opposes the spin and is usually as large or larger. The real moments on uranium, and their order, may be quite different, or they may vanish.", "The ground state's two gaps alone don't show whether spin–orbit coupling has inverted the bands."], "caution": "Some of these results are doubtful; see the notes after them.", "values": {"magnetic_order": "ferromagnetic", "kind_of_order_is_decided_in_this_method": false, "net_moment_μB_per_formula_unit": 8.0, "magnetisation_T": 0.24, "site_moments_μB": {"Cr": 3.21, "U": 2.2, "Te1": -0.15, "Te2": -0.13}, "with_spin_orbit": {"sizes_of_spin_moments_μB": {"Cr": 3.22, "U": 2.04}, "net_spin_moment_μB_per_formula_unit": 7.94}, "without_it_on_the_same_k_points": {"sizes_of_spin_moments_μB": {"Cr": 3.21, "U": 2.2}, "net_spin_moment_μB_per_formula_unit": 8.0}, "list_of_orders": [{"order": "parallel spins", "energy_meV_per_magnetic_atom": 0}, {"order": "spins opposed in none of the Cr–U pairs at 4.10 Å, none of the Cr–Cr pairs at 4.10 Å and all at 8.92 Å", "energy_meV_per_magnetic_atom": 0.1}, {"order": "spins opposed in none of the Cr–U pairs at 4.10 Å, all of the Cr–Cr pairs at 4.10 Å and all at 8.92 Å", "energy_meV_per_magnetic_atom": 23}, {"order": "spins opposed in all of the Cr–U pairs at 4.10 Å, all of the Cr–Cr pairs at 4.10 Å and all at 8.92 Å", "energy_meV_per_magnetic_atom": 58}, {"order": "Cr opposed to U (spins opposed in all of the Cr–U pairs at 4.10 Å, none of the Cr–Cr pairs at 4.10 Å and none at 8.92 Å)", "energy_meV_per_magnetic_atom": 62}]}, "structure": {"cell": {"a": 7.051, "b": 12.534, "c": 8.924, "beta": 104.19}, "sites": [["Rb", "4g", 0, 0.1568, 0], ["Cr", "4h", 0, 0.3338, 0.5], ["U", "2c", 0, 0, 0.5], ["Te", "4i", 0.3075, 0, 0.3128], ["Te", "8j", 0.2363, 0.1808, 0.6853]], "relaxed_in": "r²SCAN+rVV10", "starting_structure": "a calculated one from the Alexandria database"}, "ground_state": {"method": "r²SCAN+rVV10", "program": "dft", "energy_above_hull_meV_per_atom": 31}, "notes_on_the_results": {"notes": ["By their coarse meshes of k-points, the list's energies can be several meV off.", "The magnetic order is undecided, since the lowest states are too close to rank with confidence. One of them has opposed spins and no net moment, and the values are for another.", "This is the lowest state found from 15 collinear starts. The list's distances and energies, per Cr or U atom, are from rougher runs with fewer k-points, on the structure relaxed from parallel spins. With the full k-points, and relaxed only where that promised a gain, the best other state lies 0.1 meV per Cr or U atom higher. The list leaves out further states, from +23 up.", "Calculated moments can open a gap as narrow as this crystal's in one that is really a metal, as r²SCAN's do in TaSe₂, though a real gap may also be wider."]}}